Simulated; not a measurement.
{"formula": "Sn3GeBr8", "space_group": "R-3m", "property": "orbital make-up of the electronic states", "method": {"name": "r²SCAN+rVV10, with Löwdin's projections of the states", "program": "our DFT code", "known_error": "In our tests on 61 crystals, our DFT code and VASP agreed within 0.05 eV on a centre and 1 point on a share nine times in ten, but another choice of orbitals often changes a share by 10 to 60% of itself, and typically moves a centre by 0.1 eV, or by 0.3 for an early metal's d and 0.7 for a metal's p."}, "notes": ["Our DFT code projects the states on free atoms' orbitals, made orthogonal by Löwdin's method, and our own script averages over energy, so counts and shares are approximate.", "A shell's centre is the mean energy of the middle 80% of its filled states, over all its element's atoms, and its marks are the means around their 10% and 90% points. Its count includes its share of the bonds, so a formally empty shell has one too.", "Energies are from the valence-band top, and states are counted down to −17 eV. A shell may have gaps between its marks, so its centre is a mean and needn't be a level. Weight in a distant band can pull a mark far out, and the centre too.", "The shares of the highest filled and the lowest empty state are means over any states that are degenerate with them. Those within 0.3 eV can differ, since a flatter band nearby can outweigh that state.", "The rest of the states lies in shells that aren't named, such as most elements' outer s, or in no orbital, as between the atoms.", "These states are calculated without spin–orbit coupling, which would split Br 4p and Sn 5p.", "The remaining notes are on the crystal's structure and ground state.", "The gap of a halide in r²SCAN+rVV10 is typically 25 to 35% too narrow, by our tests."], "values": {"filled_shells": {"Sn 5s": {"electrons_per_atom": 2.0, "centre_eV": -4.94, "lower_mark_eV": -7.0, "upper_mark_eV": -0.2}, "Sn 5p": {"electrons_per_atom": 1.4, "centre_eV": null, "lower_mark_eV": null, "upper_mark_eV": -2.3}, "Ge 4s": {"electrons_per_atom": 2.0, "centre_eV": -6.36, "lower_mark_eV": -8.5, "upper_mark_eV": -0.6}, "Ge 4p": {"electrons_per_atom": 1.6, "centre_eV": null, "lower_mark_eV": null, "upper_mark_eV": -2.6}, "Br 4p": {"electrons_per_atom": 5.3, "centre_eV": -2.41, "lower_mark_eV": -4.3, "upper_mark_eV": -0.8}}, "shares_within_0.3_eV_of_the_valence_band_top_percent": {"Br 4p": 70, "Sn 5s": 27, "Sn 5p": 1, "the rest": 1}, "shares_within_0.3_eV_of_the_conduction_band_bottom_percent": {"Sn 5p": 55, "Ge 4p": 26, "Br 4p": 6, "the rest": 13}, "shares_of_the_highest_filled_state_percent": {"Br 4p": 71, "Sn 5s": 27, "the rest": 1}, "shares_of_the_lowest_empty_state_percent": {"Sn 5p": 57, "Ge 4p": 27, "Br 4p": 1, "the rest": 15}}, "structure": {"cell": {"a": 8.463, "c": 19.041}, "sites": [["Sn", "9d", 0.5, 0, 0.5], ["Ge", "3b", 0, 0, 0.5], ["Br", "6c", 0, 0, 0.2554], ["Br", "18h", 0.1582, 0.8418, 0.586]], "relaxed_in": "r²SCAN+rVV10", "starting_structure": "a calculated one from the Alexandria database"}, "ground_state": {"method": "r²SCAN+rVV10", "program": "our DFT code", "energy_above_hull_meV_per_atom": 49, "magnetic_order": "none"}, "notes_on_the_results": {"notes": ["Part of Sn 5p lies far down, among the s bands, which pull its lower mark down to −14.4 eV, and can pull its centre too, which comes out at −4.30 eV, so neither is given as a value.", "Part of Ge 4p lies far down, among the s bands, which pull its lower mark down to −13.6 eV, and can pull its centre too, which comes out at −4.33 eV, so neither is given as a value."]}, "run_times": {"this_property": ["Our DFT code, r²SCAN+rVV10 single point with density of states (12 atoms, 4×4×4 k-mesh, 8×8×8 k-mesh for the density of states): 22 s on 16 vCPUs (Intel Xeon)."]}}